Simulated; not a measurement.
{"formula": "MgHfPd2Bi2", "space_group": "I-42d", "property": "Seebeck coefficient against doping and temperature", "of": {"carriers": "electrons"}, "method": {"name": "Boltzmann equation at a constant relaxation time, on HSE06's bands with spin–orbit coupling, as our own script fitted them to its levels and r²SCAN's", "program": "The DFT code and BoltzTraP2 26.3.1", "known_error": "In our tests on five undoped semimetals at 300 K, it had the wrong sign in two, and missed the measured coefficients by 8 to 79 μV/K, while it gave another, Fe₂VAl, a false gap of about 1 eV. In later tests with the DFT code on ScAs and WSi₂, whose bands overlap by over 1 eV, it had the right signs, and missed their small coefficients by up to 7 μV/K. In our tests on 16 doped crystals with gaps under 1 eV in r²SCAN, it missed 66 measured coefficients by 20 μV/K in the median, and nine in ten by under 70."}, "notes": ["BoltzTraP2 interpolated the bands from 296 k-points that symmetry leaves distinct, and misses further points near the edges by about 2 meV.", "Each mass is that of one parabolic band with as many electrons and the same conductivity or Seebeck coefficient. Those are of the electrons alone, and count the undoped crystal's own among them.", "The values without an axis are for grains of all orientations side by side.", "While one sign of carrier conducts, the coefficient depends on how the relaxation time changes with energy, and not on its length. The second set of values has scattering in proportion to the density of states, which in doped crystals missed measurements by more, nearly always falling short, and sometimes had the wrong sign. Among undoped semimetals it had the measured sign in CoSi, NbP, NbAs, TaAs and ScAs, but on r²SCAN's bands not in Fe₂VAl.", "Doping only moves the Fermi level in the static crystal's bands, which is crude at 10²¹ per cm³. Phonon drag and polarons are left out, and whether the crystal can be so doped or so heated isn't calculated."], "caution": "Some of these results are doubtful; see the notes after them.", "values": {"net_doping_per_cm3": [1e+18, 1e+19, 1e+20, 1e+21], "seebeck_coefficient_microvolt_per_K": {"300 K": [30, -28, -77, -53], "600 K": [32, 11, -113, -92], "900 K": [22, 11, -85, -120]}, "seebeck_coefficient_with_scattering_by_density_of_states_microvolt_per_K": {"300 K": [31, 20, -5, -18], "600 K": [31, 28, 2, -32], "900 K": [39, 38, 21, -40]}, "seebeck_coefficient_by_axis_microvolt_per_K": {"a": {"300 K": [38, -14, -71, -58], "600 K": [34, 15, -106, -97], "900 K": [17, 7, -86, -125]}, "c": {"300 K": [-7, -86, -90, -40], "600 K": [25, -3, -130, -78], "900 K": [34, 22, -82, -105]}}, "conductivity_over_relaxation_time_1e18_per_ohm_m_s": {"300 K": [1.8, 1.8, 5.3, 34], "600 K": [3.9, 3.9, 5.5, 34], "900 K": [6.9, 6.8, 7.4, 34]}, "conductivity_over_relaxation_time_by_axis_1e18_per_ohm_m_s": {"a": {"300 K": [2.2, 2.2, 5.5, 37], "600 K": [4.4, 4.3, 5.8, 37], "900 K": [7.4, 7.3, 7.9, 37]}, "c": {"300 K": [0.93, 1.1, 5.0, 28], "600 K": [3.0, 2.9, 4.9, 28], "900 K": [5.9, 5.9, 6.5, 28]}}, "undoped_seebeck_coefficient_microvolt_per_K": {"300 K": 37, "600 K": 34, "900 K": 23}, "undoped_seebeck_coefficient_with_scattering_by_density_of_states_microvolt_per_K": {"300 K": 32, "600 K": 31, "900 K": 39}, "undoped_seebeck_coefficient_by_axis_microvolt_per_K": {"a": {"300 K": 43, "600 K": 36, "900 K": 18}, "c": {"300 K": 4, "600 K": 28, "900 K": 36}}, "undoped_conductivity_over_relaxation_time_1e18_per_ohm_m_s": {"300 K": 1.8, "600 K": 3.9, "900 K": 6.9}, "undoped_conductivity_over_relaxation_time_by_axis_1e18_per_ohm_m_s": {"a": {"300 K": 2.3, "600 K": 4.4, "900 K": 7.4}, "c": {"300 K": 0.93, "600 K": 3.0, "900 K": 5.9}}, "undoped_carriers_of_each_sign_per_cm3": {"300 K": 7.6e+18, "600 K": 2.8e+19, "900 K": 6.2e+19}, "fermi_level_above_the_conduction_band_bottom_eV": {"300 K": [0.01, 0.03, 0.13, 0.36], "600 K": [0.01, 0.02, 0.1, 0.34], "900 K": [0.0, 0.01, 0.07, 0.32]}, "conductivity_mass_in_electron_masses": {"300 K": [0.31, 0.33, 0.53, 0.83], "600 K": [0.5, 0.5, 0.6, 0.83], "900 K": [0.64, 0.64, 0.68, 0.84]}, "seebeck_mass_in_electron_masses": {"300 K": [0.41, 0.42, 0.59, 1.8], "600 K": [0.61, 0.62, 0.75, 1.6], "900 K": [0.89, 0.9, 0.99, 1.5]}, "highest_power_factor_over_relaxation_time_1e10_W_per_m_K2_s": {"300 K": 9.5, "600 K": 29, "900 K": 48}, "doping_at_that_power_factor_per_cm3": {"300 K": 1e+21, "600 K": 1e+21, "900 K": 1e+21}, "seebeck_coefficient_at_that_power_factor_microvolt_per_K": {"300 K": -53, "600 K": -92, "900 K": -120}, "with_a_coefficient_of_at_least_100_microvolt_per_K": {"highest_power_factor_over_relaxation_time_1e10_W_per_m_K2_s": {"600 K": 27}, "doping_at_that_power_factor_per_cm3": {"600 K": 8e+20}, "seebeck_coefficient_at_that_power_factor_microvolt_per_K": {"600 K": -100}}, "overlap_of_these_bands_eV": 0.03}, "structure": {"cell": {"a": 6.45, "c": 12.976}, "sites": [["Mg", "4a", 0, 0, 0], ["Hf", "4b", 0, 0, 0.5], ["Pd", "8d", 0.2656, 0.25, 0.125], ["Bi", "8c", 0, 0, 0.2449]], "relaxed_in": "r²SCAN", "starting_structure": "a calculated one from the Open Quantum Materials Database"}, "ground_state": {"method": "r²SCAN", "program": "dft", "energy_above_hull_meV_per_atom": 0, "magnetic_order": "none"}, "notes_on_the_results": {"notes": ["The bands are r²SCAN's, corrected by a fit to HSE06's own levels at 47 k-points. Near the edges the fit misses a point that is left out of it by about 8 meV, on average.", "The bands have an overlap of 0.03 eV, against an overlap of 0.03 eV in r²SCAN with spin–orbit coupling. A narrow gap or an overlap can change much with the method, and these results with it.", "Within 0.3 eV of their bottom, the conduction bands have minima at a point near k = (0.08, 0.08, 0) (4 valleys, in one spin–orbit branch) and at a point near k = (0, 0, 0.81) (2 valleys, in one spin–orbit branch, 0.29 eV higher). Here k is in the reciprocal axes of the conventional cell. Valleys with a barrier of under 15 meV between them count as one. Where the coupling parts the spins, a valley that is named for a point may lie beside it.", "If the real crystal has a gap, even HSE06 may leave it too narrow or closed, since the structure was relaxed without one, which can move the bonds that set it.", "The undoped crystal's own electrons and holes change the coefficient by 10 μV/K or more up to 10¹⁹ per cm³ at 300 K, up to 10²⁰ at 600 K and up to 10²⁰ at 900 K, and the second set's often at heavier doping and lower temperature too. Those values, of which some even have their sign reversed, hang on the overlap, and on giving electrons and holes the same relaxation time.", "The undoped values hang on the overlap, and the coefficient above all on the assumption that electrons and holes have the same relaxation time.", "The highest power factor is sought among the dopings of 10¹⁷ to 10²¹ per cm³ that give the coefficient the carriers' own sign, and leave the Fermi level within 0.5 eV of the overlap. At 300, 600 and 900 K it is still rising at one of those limits. At 300 and 600 K its coefficient is under 100 μV/K in size, so the carriers' own conduction of heat would leave a poor thermoelectric.", "The remaining notes are on the crystal's structure and ground state.", "The ground state's bands, in r²SCAN, touch or overlap only slightly, and that functional can close a real gap."]}, "run_times": {"this_property": ["r²SCAN+SOC single point with band energies, 9 runs (12 atoms, 75 k-points): from 17 s (bands at 5 k-points) to 2.0 min (bands at 57 k-points) on 16 vCPUs, summing to 9.3 min.", "Gaussian-process model of a hybrid's correction to the bands, 4 runs: 2 s each on 4 vCPUs (AMD EPYC), summing to 8 s.", "HSE06+SOC single point with band energies, 6 runs (12 atoms, 16 k-points, light settings): from 1.8 min (bands at 6 k-points) to 5.1 min (bands at 9 k-points) on 32 vCPUs (Intel Xeon), summing to 18 min.", "BoltzTraP2, band interpolation and Boltzmann transport (12 atoms, 18 bands, 296 irreducible k-points): 10 s on 4 vCPUs (AMD EPYC).", "BoltzTraP2, band interpolation and search for valleys (12 atoms, 18 bands, 296 irreducible k-points): 8 s on 4 vCPUs (AMD EPYC).", "Together these used 12 vCPU-hours."]}}